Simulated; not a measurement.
{"formula": "Mg3Rh2Cu3", "space_group": "Pmmm", "property": "plasma frequency and Fermi velocity", "method": {"name": "r²SCAN", "program": "The DFT code and BoltzTraP2 26.3.1", "known_error": "In our tests on 28 metals, its plasma frequencies missed the measured ones by 13% in the median and were mostly too high, most of all in the magnets Fe and FeSn, at 1.7 and 2.6 times the measured."}, "notes": ["BoltzTraP2 interpolated the bands from 752 irreducible k-points. The sums over the Fermi surface are at 300 K, without spin–orbit coupling. The plasma frequency is Drude's, unscreened. All electrons are taken to have one mean free path λ, which isn't calculated. Correlations that make electrons heavier are left out."], "structure": {"cell": {"a": 4.109, "b": 4.214, "c": 6.466}, "sites": [["Mg", "1a", 0, 0, 0], ["Mg", "1c", 0, 0, 0.5], ["Mg", "1f", 0.5, 0.5, 0], ["Rh", "2s", 0.5, 0, 0.2552], ["Cu", "1h", 0.5, 0.5, 0.5], ["Cu", "2r", 0, 0.5, 0.2682]], "relaxed_in": "r²SCAN", "starting_structure": "a calculated one from the Alexandria database"}, "values": {"plasma_frequency_eV": 4.86, "rms_fermi_velocity_1e5_m_per_s": 6.99, "resistivity_times_mean_free_path_1e-16_ohm_m2": 15.7, "lowest_plasma_frequency_eV": 3.35, "highest_plasma_frequency_eV": 5.8, "resistivity_times_mean_free_path_along_best_axis_1e-16_ohm_m2": 11.8, "resistivity_times_mean_free_path_along_worst_axis_1e-16_ohm_m2": 31.0}, "ground_state": {"method": "r²SCAN", "program": "dft", "energy_above_hull_meV_per_atom": 59, "magnetic_order": "none"}, "notes_on_the_results": {"notes": ["The plasma frequency is 5.80 eV along a, 5.09 along b and 3.35 along c, with a root mean square of 4.86. On their own k-mesh, these sums have 0.26 states per eV and atom at the Fermi level.", "The resistivity times λ is 11.8 × 10⁻¹⁶ Ω m² along a, 13.4 along b and 31.0 along c, with a harmonic mean of 15.7."]}, "run_times": {"this_property": ["r²SCAN single point with band energies (8 atoms, 392 k-points, bands at 123 k-points): 23 s on 4 vCPUs (AMD EPYC).", "r²SCAN single point with band energies, 4 runs (8 atoms, 392 k-points): from 8 s (bands at 312 k-points) to 11 s (bands at 752 k-points) on 16 vCPUs (AMD EPYC), summing to 38 s.", "BoltzTraP2, band interpolation and Boltzmann transport, 3 runs (8 atoms, 6 bands): from 9 s (123 irreducible k-points) to 10 s (312 irreducible k-points) on 4 vCPUs (AMD EPYC), summing to 28 s.", "Together these used 14 vCPU-minutes."]}}